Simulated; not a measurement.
{"formula": "Y2IrAg", "space_group": "P4/mmm", "property": "optical response and colour of a metal", "method": {"name": "r²SCAN", "program": "dft", "known_error": "In our tests on 21 metals, its reflectance near 633 nm missed the measured one by 4 percentage points in the median, but by 19 to 28 in copper, TiN and AuAl₂, and in an earlier test by 38 in VN."}, "notes": ["The spectrum is that of independent particles, without local fields or spin–orbit coupling. The free electrons' damping isn't calculated, but taken as 0.1 eV. The transitions between bands are smeared by 0.1 eV, and their lifetimes, which would smooth peaks and dips, are left out.", "A reflectance is a flat surface's at normal incidence, and the colour is that of its mirror reflection in daylight. They and ε are means over polarisations. The film is free-standing and has that mean ε, and the sunlight is AM1.5G. The sphere is far smaller than the wavelength, and a value for a range is a mean over photon energy.", "r²SCAN puts the filled d bands of Ag too high, so any transitions from them begin too low, in a true metal by some tenths of an eV.", "The lowest plasmon is taken as the first energy at which ε₁ rises through zero with an ε₂ under 2, or under 5 if that zero is sharp. The strongest peak of energy loss can lie far higher. Over 8 eV ε₁ often grazes zero, so the plasmon can be many eV wide, and another zero could have counted. Its energy hasn't been tested against measurement."], "caution": "The crystal's structure or ground state is in some doubt; see the notes after the results.", "values": {"unscreened_plasma_energy_of_free_electrons_eV": 5.62, "least_unscreened_plasma_energy_over_polarisations_eV": 5.49, "polarisation_of_plasmon_and_onset": "none, as they are those of the mean ε", "lowest_plasmon_eV": 11.87, "interband_onset_eV": null, "reflectance_percent": {"450 nm": 33, "550 nm": 41, "633 nm": 48, "650 nm": 51}, "permittivity_at_633_nm": {"ε1": -3.0, "ε2": 8.1}, "interband_ε2": {"0.5 eV": 48, "0.75 eV": 29, "1 eV": 11, "1.25 eV": 8.7, "1.5 eV": 9.6, "2 eV": 7.7, "3 eV": 8.2, "5 eV": 11}, "plasmonic_quality_−ε1/ε2_at_633_nm": 0.37, "colour_CIELAB": {"L*": 70, "a*": 1, "b*": 9, "C*": 9}, "sunlight_absorbed_by_an_opaque_piece_percent": 40, "daylight_through_a_10_nm_film_percent": 46, "width_of_hyperbolic_range_eV": 0.0, "absorption_of_a_small_sphere_in_water_um2_per_um3": {"400 to 700 nm": 26, "700 to 1350 nm": 7.9}, "mean_interband_ε2_from_800_to_2500_nm": 19}, "structure": {"cell": {"a": 3.484, "c": 7.214}, "sites": [["Y", "2g", 0, 0, 0.2289], ["Ir", "1c", 0.5, 0.5, 0], ["Ag", "1d", 0.5, 0.5, 0.5]], "relaxed_in": "r²SCAN", "starting_structure": "a calculated one from the Open Quantum Materials Database"}, "ground_state": {"method": "r²SCAN", "program": "dft", "energy_above_hull_meV_per_atom": 22, "magnetic_order": "none"}, "notes_on_the_results": {"notes": ["The free electrons' plasma energy is 5.62 eV (5.7 across c and 5.5 along c). The mean ε₁ first rises through zero at 2.46 eV, but with an ε₂ of 7.9 that is too damped to count as a plasmon. The lowest zero that is sharp, or has little loss, is the plasmon at 11.87 eV.", "Up to 8 eV, the mean ε₂ of the transitions between bands has a local peak of 12 at 4.7 eV. It is already over 1 at 0.3 eV, the lowest energy that is looked at, so no onset is given. A clear window, in which it stays under 1 just above the plasmon, is looked for only where the plasmon lies under 5 eV.", "At 633 nm, depending on the polarisation, it reflects 46% across c and 51% along c, a contrast of 5 points.", "Between 0.5 and 5 eV, a small sphere of it in water absorbs with its most prominent peak at 3.44 eV, where its cross-section for each volume is 32 μm² per μm³ and ε is 0.99 + 7.7i for the polarisation that absorbs most. By 5 eV that cross-section has risen further, to 45. The sphere's plasmon needs ε₁ near −3.5 and a small ε₂.", "From 2.20 eV to 2.65 eV, ε₁ is negative for one polarisation and positive for another, and that is the widest of several such stretches. But to count as hyperbolic it has to be larger in size than ε₂ in both, and no such range is 0.05 eV wide. Within that stretch it comes nearest at 2.56 eV, where ε is 1.4 + 8.3i across c and −1.1 + 6.3i along c.", "The remaining notes are on the crystal's structure and ground state.", "Another structure of this formula, one from the Materials Project in space group Fm-3m, lies 7 meV per atom below the crystal."]}, "run_times": {"this_property": ["r²SCAN single point with independent-particle optics (4 atoms, 648 k-points, 324-point k-mesh for the optics, 72 bands, k·p interpolation between the k-points): 30 s on 4 vCPUs (AMD EPYC)."]}}